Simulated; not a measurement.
{"material": "amorphous SiO₂/largely crystalline HfO₂ with an oxide layer of Ti", "family": "dipole layers between amorphous silica and largely crystalline hafnia", "design": {"dopant": "Ti", "codopant": null, "share": 50}, "added_cations_1e14_per_cm2": {"Ti": 7.26}, "method": "Learned potentials made this structure. NEP89 quenched the two films, and PET-MAD relaxed them, and then, with every mass set to 25 u, melted the middle of the stack at 5000 K, held it at 3200 K for 4.5 ps, cooled it to 1400 K in 9 ps and then to 100 K, and relaxed it. r²SCAN at 500 eV (PAW, Γ point, dipole correction) then relaxed it for up to 12 steps, towards 0.12 eV/Å. Atoms tagged 0 stayed where the potentials put them, and those tagged 2 moved as one body. The undoped stacks' and crystalline oxides' values were calculated beforehand in the DFT code, with the same PAW files. A threshold shift is the vacuum step of a blank, which is the same stack with a layer of HfO₂, less this stack's.", "check_against_measurements": "This method missed its check: for six elements, differences between mean shifts were 0.32 V off, where 0.25 was allowed and predicting no change gives 0.44. That supports a large change's direction, and not its size. The other quantities are unchecked. Measured with Ti alone, in other stacks: about +0.25 V for 1 nm of its oxide (Maeng et al., Applied Physics Letters 96, 082905, 2010).", "limits": "There is no silicon channel, gate metal or fixed charge, and the layer was put at the interface by hand. The potentials have no explicit long-range electrostatics. PET-MAD's energies favour large dipoles more than r²SCAN's do, so it probably exaggerates differences between layers. The slab's free faces can set its gap. The melt's height is fixed by an assumed volume for each oxide, which the added thickness mostly repeats.", "note": "This is one small glass. Its step scatters from glass to glass by 0.6 to 1.2 V, depending on the layer, so only the mean of many is a prediction. A state's shares are as the DFT code divides it among the atoms, and another division would give other shares.", "zero_of_the_shifts": "The blank only adds HfO₂ to HfO₂, which should shift nothing, yet its vacuum step lies 0.26 ± 0.05 V from that of the stack with no layer, for an unknown cause. So the zero of these shifts is unsure by about that much, and those from the blank were mostly more negative than the measured ones. This layer's mean shift is negative from the blank and positive from the stack with no layer, so the calculation doesn't show which way it moves a threshold.", "threshold_shift_of_all_cells_V": {"mean": -0.029, "standard_error": 0.062, "cells": 127, "mean_from_the_stack_with_no_layer": 0.234}, "r2SCAN": {"vacuum_step_hafnia_less_silica_eV": -1.57, "slab_gap_eV": 2.963, "highest_filled_state_shares": {"O": 0.94, "Si": 0.0, "Hf": 0.04, "Ti": 0.01}, "lowest_empty_state_shares": {"O": 0.18, "Si": 0.0, "Hf": 0.04, "Ti": 0.78}, "threshold_shift_V": 0.142, "largest_force_left_eV_per_angstrom": 0.104, "dopants": {"Ti": {"effective_coordination_number": 4.52, "oxygen_bond_angstrom": 1.894, "share_of_its_oxygens_on_Si": 0.33, "share_of_its_oxygens_on_Hf": 0.69}}, "Si_O_Si_bridges": 41, "oxygens_on_one_Si": 14, "O_O_bonds": 0}, "structure_from_the_learned_potentials": {"cell_angstrom": [10.5, 10.5, 29.0], "elements": "O Si Si Si O O O Si O O O Si Si O Si O Si Si Si O Si O O Si O O O Si Si O O O O O Si O O Si O O Si O O O O Si O O Si O O O O Si O Si O O O Si Si O O Si O O O O O O O O O O O O O O O Hf O O O Hf O O O Hf O O Hf O Hf O O O O Hf O O O Hf O O Hf O O Hf Hf Hf O O O Hf O Hf O O O O O Hf Hf Hf Hf O O O Hf Hf O O Hf O O O Hf Hf Hf O Hf O O O O Ti O Ti Ti Ti O O O Ti O Ti Ti O O O O O O O O O O Ti", "tags": "001111000001101110010001101001100011101001111100110101001111100011011110122121111112121212212111211222211221211221212212121221111222122211212221111111111111111111111111", "positions_angstrom": [[3.377, 3.662, 5.892], [4.443, 4.417, 6.875], [7.173, 6.598, 9.046], [2.749, 8.909, 12.008], [3.102, 3.842, 17.795], [6.375, 2.473, 14.332], [4.053, 10.207, 8.34], [3.452, 9.07, 7.337], [10.32, 10.194, 5.705], [0.429, 7.787, 6.988], [9.6, 4.135, 7.203], [3.59, 7.491, 14.351], [4.288, 0.207, 9.891], [0.727, 4.237, 5.248], [2.981, 2.845, 16.46], [3.31, 9.748, 10.75], [0.449, 7.282, 11.113], [1.226, 7.245, 8.337], [0.24, 4.218, 8.322], [7.595, 1.286, 12.274], [5.361, 7.169, 6.82], [0.87, 9.965, 8.16], [9.397, 2.346, 5.214], [8.694, 8.995, 10.477], [0.668, 1.347, 10.048], [4.699, 8.564, 6.433], [6.71, 5.703, 10.287], [9.644, 3.925, 5.616], [10.428, 0.563, 8.835], [10.39, 5.838, 11.431], [6.686, 3.586, 11.831], [4.219, 6.012, 6.753], [7.773, 5.666, 7.847], [6.551, 6.678, 5.828], [0.744, 2.877, 10.634], [2.412, 3.649, 15.166], [10.161, 3.661, 9.687], [0.819, 9.331, 6.66], [4.829, 4.919, 16.208], [2.749, 7.837, 8.175], [1.814, 3.294, 6.094], [7.646, 9.311, 11.734], [1.697, 9.861, 12.757], [1.932, 7.548, 11.627], [3.056, 5.97, 14.059], [7.342, 2.712, 13.016], [6.019, 4.172, 6.483], [0.948, 5.666, 8.433], [6.557, 0.06, 12.014], [4.044, 1.807, 9.927], [9.992, 1.498, 7.582], [9.824, 8.43, 11.588], [1.41, 1.772, 5.684], [3.725, 3.399, 9.862], [2.364, 9.515, 6.209], [7.235, 5.285, 6.338], [4.482, 4.378, 10.9], [2.182, 3.523, 10.295], [0.456, 7.814, 9.599], [5.894, 4.929, 11.461], [1.975, 5.165, 14.932], [4.112, 3.984, 8.4], [5.928, 7.349, 8.348], [10.37, 1.303, 6.0], [8.166, 7.773, 9.575], [9.179, 10.244, 9.576], [1.483, 3.366, 7.692], [5.615, 10.498, 13.317], [5.767, 0.049, 10.577], [5.792, 5.87, 12.761], [0.35, 3.218, 12.138], [8.346, 4.826, 5.221], [3.577, 1.316, 18.192], [3.398, 5.358, 21.968], [10.396, 0.107, 21.965], [0.069, 9.842, 19.23], [6.896, 7.885, 21.778], [6.582, 3.629, 17.61], [8.76, 0.497, 16.558], [3.599, 7.857, 19.684], [5.069, 1.405, 20.159], [8.449, 3.909, 19.323], [6.858, 6.343, 18.163], [10.397, 3.884, 23.354], [0.726, 7.354, 18.124], [8.645, 2.59, 23.725], [8.622, 6.704, 20.168], [1.647, 1.22, 22.248], [7.262, 5.078, 15.506], [5.146, 7.842, 23.733], [3.398, 3.882, 23.351], [10.479, 4.791, 18.276], [5.148, 1.219, 22.248], [1.72, 4.134, 19.84], [5.25, 6.62, 20.132], [4.467, 2.34, 15.95], [3.395, 2.631, 21.764], [0.544, 7.683, 16.142], [3.008, 9.472, 18.784], [1.651, 5.03, 23.785], [3.397, 0.104, 21.962], [8.647, 6.476, 22.265], [1.646, 2.59, 23.719], [3.214, 0.344, 14.746], [10.2, 7.954, 19.682], [8.647, 10.286, 23.782], [10.398, 5.36, 21.972], [8.743, 0.234, 18.487], [10.396, 9.139, 23.36], [10.134, 1.8, 16.084], [0.33, 1.001, 14.407], [5.147, 2.589, 23.72], [10.389, 2.635, 21.767], [5.104, 5.279, 18.195], [5.147, 5.029, 23.784], [10.326, 3.141, 19.663], [10.388, 7.886, 21.779], [8.644, 7.843, 23.74], [10.313, 1.722, 18.22], [6.896, 2.633, 21.765], [3.444, 6.444, 18.279], [8.646, 1.223, 22.25], [6.824, 2.658, 19.594], [5.149, 6.471, 22.261], [6.898, 3.882, 23.353], [8.252, 8.816, 18.981], [5.102, 3.922, 19.681], [1.649, 5.879, 16.366], [6.65, 6.617, 14.369], [3.397, 9.138, 23.357], [6.899, 5.358, 21.97], [1.648, 10.285, 23.779], [8.573, 5.032, 17.271], [5.146, 10.285, 23.78], [1.644, 7.843, 23.732], [8.649, 5.031, 23.786], [1.647, 0.331, 18.218], [3.363, 2.728, 19.669], [6.897, 9.137, 23.359], [1.672, 6.836, 20.168], [1.647, 6.472, 22.262], [6.898, 0.105, 21.965], [3.395, 7.883, 21.777], [6.782, 0.95, 18.432], [1.716, 1.831, 16.691], [6.961, 7.56, 19.59], [3.897, 8.316, 12.971], [1.647, 5.536, 18.467], [1.435, 10.127, 14.534], [4.908, 0.661, 14.958], [0.928, 9.772, 16.593], [4.988, 7.418, 15.127], [7.426, 8.475, 14.359], [5.071, 0.088, 18.369], [8.623, 1.498, 20.149], [9.948, 4.69, 12.861], [6.024, 3.674, 15.853], [1.677, 1.508, 20.063], [10.317, 8.646, 14.446], [9.329, 6.663, 16.463], [2.327, 8.216, 15.088], [9.253, 3.505, 16.246], [5.235, 10.304, 16.579], [5.486, 8.935, 19.233], [8.613, 6.46, 13.324], [8.649, 3.529, 13.468], [0.542, 5.209, 14.166], [8.88, 8.233, 13.416]]}, "structure_after_r2SCAN": {"cell_angstrom": [10.5, 10.5, 29.0], "elements": "O Si Si Si O O O Si O O O Si Si O Si O Si Si Si O Si O O Si O O O Si Si O O O O O Si O O Si O O Si O O O O Si O O Si O O O O Si O Si O O O Si Si O O Si O O O O O O O O O O O O O O O Hf O O O Hf O O O Hf O O Hf O Hf O O O O Hf O O O Hf O O Hf O O Hf Hf Hf O O O Hf O Hf O O O O O Hf Hf Hf Hf O O O Hf Hf O O Hf O O O Hf Hf Hf O Hf O O O O Ti O Ti Ti Ti O O O Ti O Ti Ti O O O O O O O O O O Ti", "tags": "001111000001101110010001101001100011101001111100110101001111100011011110122121111112121212212111211222211221211221212212121221111222122211212221111111111111111111111111", "positions_angstrom": [[3.377, 3.662, 5.892], [4.443, 4.417, 6.875], [7.169, 6.587, 9.048], [2.84, 8.875, 12.002], [3.22, 3.76, 17.814], [6.46, 2.476, 14.311], [4.053, 10.207, 8.34], [3.452, 9.07, 7.337], [10.32, 10.194, 5.705], [0.429, 7.787, 6.988], [9.6, 4.135, 7.203], [3.701, 7.404, 14.313], [4.326, 0.219, 9.883], [0.727, 4.237, 5.248], [3.106, 2.786, 16.467], [3.384, 9.738, 10.759], [0.49, 7.3, 11.109], [1.226, 7.245, 8.337], [0.24, 4.218, 8.322], [7.672, 1.268, 12.27], [5.361, 7.169, 6.82], [0.87, 9.965, 8.16], [9.397, 2.346, 5.214], [8.715, 8.976, 10.484], [0.661, 1.341, 10.054], [4.699, 8.564, 6.433], [6.706, 5.674, 10.277], [9.644, 3.925, 5.616], [10.428, 0.563, 8.835], [10.453, 5.843, 11.421], [6.598, 3.47, 11.748], [4.219, 6.012, 6.753], [7.773, 5.666, 7.847], [6.551, 6.678, 5.828], [0.753, 2.87, 10.63], [2.513, 3.576, 15.174], [10.165, 3.661, 9.694], [0.819, 9.331, 6.66], [4.937, 4.863, 16.245], [2.749, 7.837, 8.175], [1.814, 3.294, 6.094], [7.67, 9.298, 11.73], [1.812, 9.823, 12.785], [1.981, 7.546, 11.601], [3.172, 5.878, 14.036], [7.36, 2.714, 12.951], [6.019, 4.172, 6.483], [0.948, 5.666, 8.433], [6.609, 0.061, 11.996], [4.065, 1.816, 9.934], [9.992, 1.498, 7.582], [9.864, 8.436, 11.597], [1.41, 1.772, 5.684], [3.731, 3.408, 9.862], [2.364, 9.515, 6.209], [7.235, 5.285, 6.338], [4.447, 4.422, 10.903], [2.185, 3.51, 10.282], [0.456, 7.822, 9.596], [5.898, 4.888, 11.444], [2.085, 5.092, 14.923], [4.112, 3.984, 8.4], [5.928, 7.349, 8.348], [10.37, 1.303, 6.0], [8.175, 7.742, 9.605], [9.186, 10.226, 9.578], [1.483, 3.366, 7.692], [5.676, 10.485, 13.302], [5.815, 0.08, 10.561], [5.912, 5.785, 12.784], [0.392, 3.21, 12.147], [8.346, 4.826, 5.221], [3.735, 1.248, 18.221], [3.553, 5.299, 21.99], [10.552, 0.048, 21.987], [0.234, 9.76, 19.247], [7.051, 7.827, 21.8], [6.715, 3.557, 17.618], [8.916, 0.417, 16.59], [3.753, 7.789, 19.704], [5.217, 1.323, 20.184], [8.599, 3.823, 19.328], [7.019, 6.256, 18.189], [10.553, 3.825, 23.376], [0.864, 7.261, 18.142], [8.801, 2.532, 23.747], [8.777, 6.63, 20.189], [1.802, 1.162, 22.27], [7.367, 5.065, 15.544], [5.301, 7.784, 23.756], [3.553, 3.824, 23.373], [10.626, 4.682, 18.272], [5.304, 1.161, 22.27], [1.869, 4.078, 19.872], [5.408, 6.547, 20.15], [4.587, 2.284, 15.958], [3.551, 2.573, 21.786], [0.678, 7.6, 16.154], [3.181, 9.398, 18.793], [1.806, 4.972, 23.807], [3.552, 0.046, 21.984], [8.802, 6.417, 22.287], [1.801, 2.531, 23.741], [3.335, 0.256, 14.808], [10.362, 7.884, 19.709], [8.802, 10.228, 23.804], [10.553, 5.301, 21.994], [8.895, 0.151, 18.515], [10.551, 9.081, 23.382], [10.27, 1.74, 16.117], [0.456, 0.938, 14.444], [5.302, 2.53, 23.742], [10.545, 2.577, 21.789], [5.258, 5.21, 18.228], [5.303, 4.971, 23.806], [10.484, 3.059, 19.678], [10.543, 7.828, 21.801], [8.8, 7.785, 23.762], [10.462, 1.643, 18.234], [7.051, 2.575, 21.787], [3.585, 6.358, 18.328], [8.802, 1.164, 22.272], [6.977, 2.585, 19.607], [5.304, 6.413, 22.284], [7.054, 3.824, 23.375], [8.413, 8.741, 19.018], [5.248, 3.844, 19.701], [1.794, 5.804, 16.369], [6.779, 6.581, 14.363], [3.552, 9.08, 23.379], [7.054, 5.3, 21.992], [1.803, 10.227, 23.801], [8.717, 4.953, 17.272], [5.301, 10.226, 23.802], [1.8, 7.785, 23.754], [8.804, 4.973, 23.808], [1.807, 0.245, 18.23], [3.511, 2.659, 19.687], [7.052, 9.079, 23.382], [1.813, 6.781, 20.193], [1.802, 6.414, 22.284], [7.053, 0.046, 21.987], [3.55, 7.824, 21.799], [6.939, 0.866, 18.477], [1.864, 1.751, 16.715], [7.124, 7.478, 19.611], [3.996, 8.226, 12.924], [1.782, 5.466, 18.477], [1.563, 10.061, 14.566], [5.02, 0.61, 14.983], [1.098, 9.675, 16.619], [5.092, 7.35, 15.104], [7.513, 8.466, 14.398], [5.217, 0.012, 18.398], [8.787, 1.431, 20.171], [10.032, 4.702, 12.844], [6.144, 3.643, 15.859], [1.82, 1.444, 20.078], [10.426, 8.6, 14.489], [9.47, 6.587, 16.484], [2.431, 8.124, 15.041], [9.378, 3.443, 16.201], [5.381, 10.268, 16.595], [5.633, 8.847, 19.25], [8.719, 6.485, 13.351], [8.622, 3.628, 13.344], [0.641, 5.176, 14.175], [8.975, 8.259, 13.459]]}, "run_times": ["melt and quench of 2 cells with the learned potential PET-MAD, 64 runs (168 atoms): 2,288 to 5,323 s each on 4 vCPUs (AMD EPYC, Intel Xeon).", "r²SCAN relaxation, 128 runs (168 atoms): 71 to 881 s each on 16 vCPUs (AMD EPYC, Intel Xeon).", "HSE06 single point, 4 runs (168 atoms): 429 to 846 s each on 16 vCPUs (AMD EPYC, Intel Xeon)."]}